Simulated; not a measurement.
{"series": "The cleavage of WC-type crystals on (1 1 -2 0)", "what_changes": "the crystal", "about": "These values are gathered from the members' own records, and the series may have further members that aren't given here. A pair of members is compared in the methods that have both. The methods disagree on it if two put it in opposite orders, each by more than any stated margin, and it's otherwise too close to tell if one is within that margin. Signs are counted likewise. A percentage is null where the mean size is within the margin. Agreement between methods doesn't show that they're right.", "quantities": [{"quantity": "the lowest relaxed work of separation, in J/m²", "methods_and_checks": ["The work of separation is the energy to part the crystal at a cut, per unit area, and so is the sum of the two new faces' energies. The rigid one moves the two sides apart with no atom relaxed, and the traction is its slope with the opening. r²SCAN relaxed a member in VASP 6.6.1 (a patched build), and any other functional is a single point on its structures, strained to its own lattice but for HSE06 and r²SCAN+rVV10. The main method missed its check against published measurements, most of them taken from abstracts or at second hand: Griffith's toughness was off by 64% (1.3 MPa√m) at the median of 12 measured planes of metallic crystals, and too low in 9, as plastic flow adds to the real one, and the order was right in 60% of the pairs whose measurements differ by over 30%. The plane of lowest toughness was one that is seen to cleave most readily in 36 of 47 crystals."], "members": [{"member": "MoC", "r2SCAN": 7.12, "PBEsol": 7.5, "RPBE": 6.14, "r2SCAN+rVV10": 7.86}, {"member": "MoP", "note": "From either of two starts, a single point for PBEsol's value kept under half the moments of the state that it repeats, so it may be another magnetic state's. From either of two starts, a single point for RPBE's value kept under half the moments of the state that it repeats, so it may be another magnetic state's. r²SCAN gave the host's atoms at the faces moments of up to 1.15 μB, though the crystal isn't a magnet. It tends to overstate metals' magnetism. The wider slab's relaxation reaches its held middle, whose bonds changed by up to 1.2% and whose forces reach 0.5 eV/Å. So a thicker slab may give a lower work.", "r2SCAN": 4.82, "PBEsol": 5.2, "RPBE": 4.08, "r2SCAN+rVV10": 5.42}, {"member": "TaN", "note": "r²SCAN gave the host's atoms at the faces moments of up to 0.66 μB, though the crystal isn't a magnet. It tends to overstate metals' magnetism.", "r2SCAN": 6.3, "PBEsol": 6.51, "RPBE": 4.88, "r2SCAN+rVV10": 7.13}, {"member": "WC", "note": "From either of two starts, a single point for PBEsol's value kept under half the moments of the state that it repeats, so it may be another magnetic state's. r²SCAN gave the host's atoms at the faces moments of up to 0.15 μB, though the crystal isn't a magnet. It tends to overstate metals' magnetism.", "r2SCAN": 8.08, "PBEsol": 8.34, "RPBE": 7.02, "r2SCAN+rVV10": 8.86}], "agreement": {"margin": 0.03, "all methods": {"on_each_member's_sign": {"agree": 4, "disagree": 0}, "on_each_pair's_order": {"agree": 6, "disagree": 0}}, "PBEsol against r2SCAN": {"on_each_member's_sign": {"agree": 4, "disagree": 0}, "on_each_pair's_order": {"agree": 6, "disagree": 0}, "mean_difference": 0.307, "mean_absolute_difference_as_percent_of_the_mean_size": 4.7, "mean_absolute_difference_in_changes_between_members_as_percent_of_their_mean_size": 5.9}, "RPBE against r2SCAN": {"on_each_member's_sign": {"agree": 4, "disagree": 0}, "on_each_pair's_order": {"agree": 6, "disagree": 0}, "mean_difference": -1.05, "mean_absolute_difference_as_percent_of_the_mean_size": 16.0, "mean_absolute_difference_in_changes_between_members_as_percent_of_their_mean_size": 20.0}, "r2SCAN+rVV10 against r2SCAN": {"on_each_member's_sign": {"agree": 4, "disagree": 0}, "on_each_pair's_order": {"agree": 6, "disagree": 0}, "mean_difference": 0.737, "mean_absolute_difference_as_percent_of_the_mean_size": 11.2, "mean_absolute_difference_in_changes_between_members_as_percent_of_their_mean_size": 6.9}}}, {"quantity": "the rigid work of separation, in J/m²", "methods_and_checks": ["The work of separation is the energy to part the crystal at a cut, per unit area, and so is the sum of the two new faces' energies. The rigid one moves the two sides apart with no atom relaxed, and the traction is its slope with the opening. r²SCAN relaxed a member in VASP 6.6.1 (a patched build), and any other functional is a single point on its structures, strained to its own lattice but for HSE06 and r²SCAN+rVV10. The main method missed its check against published measurements, most of them taken from abstracts or at second hand: Griffith's toughness was off by 64% (1.3 MPa√m) at the median of 12 measured planes of metallic crystals, and too low in 9, as plastic flow adds to the real one, and the order was right in 60% of the pairs whose measurements differ by over 30%. The plane of lowest toughness was one that is seen to cleave most readily in 36 of 47 crystals."], "members": [{"member": "MoC", "r2SCAN": 8.13, "PBEsol": 8.46, "RPBE": 7.08, "r2SCAN+rVV10": 8.87}, {"member": "MoP", "note": "From either of two starts, a single point for PBEsol's value kept under half the moments of the state that it repeats, so it may be another magnetic state's. From either of two starts, a single point for RPBE's value kept under half the moments of the state that it repeats, so it may be another magnetic state's. r²SCAN gave the host's atoms at the faces moments of up to 1.15 μB, though the crystal isn't a magnet. It tends to overstate metals' magnetism. The wider slab's relaxation reaches its held middle, whose bonds changed by up to 1.2% and whose forces reach 0.5 eV/Å. So a thicker slab may give a lower work.", "r2SCAN": 5.66, "PBEsol": 5.98, "RPBE": 4.9, "r2SCAN+rVV10": 6.27}, {"member": "TaN", "note": "r²SCAN gave the host's atoms at the faces moments of up to 0.66 μB, though the crystal isn't a magnet. It tends to overstate metals' magnetism.", "r2SCAN": 7.94, "PBEsol": 8.1, "RPBE": 6.74, "r2SCAN+rVV10": 8.67}, {"member": "WC", "note": "From either of two starts, a single point for PBEsol's value kept under half the moments of the state that it repeats, so it may be another magnetic state's. r²SCAN gave the host's atoms at the faces moments of up to 0.15 μB, though the crystal isn't a magnet. It tends to overstate metals' magnetism.", "r2SCAN": 9.2, "PBEsol": 9.38, "RPBE": 8.05, "r2SCAN+rVV10": 9.98}], "agreement": {"margin": 0.03, "all methods": {"on_each_member's_sign": {"agree": 4, "disagree": 0}, "on_each_pair's_order": {"agree": 6, "disagree": 0}}, "PBEsol against r2SCAN": {"on_each_member's_sign": {"agree": 4, "disagree": 0}, "on_each_pair's_order": {"agree": 6, "disagree": 0}, "mean_difference": 0.248, "mean_absolute_difference_as_percent_of_the_mean_size": 3.2, "mean_absolute_difference_in_changes_between_members_as_percent_of_their_mean_size": 6.0}, "RPBE against r2SCAN": {"on_each_member's_sign": {"agree": 4, "disagree": 0}, "on_each_pair's_order": {"agree": 6, "disagree": 0}, "mean_difference": -1.04, "mean_absolute_difference_as_percent_of_the_mean_size": 13.4, "mean_absolute_difference_in_changes_between_members_as_percent_of_their_mean_size": 13.1}, "r2SCAN+rVV10 against r2SCAN": {"on_each_member's_sign": {"agree": 4, "disagree": 0}, "on_each_pair's_order": {"agree": 6, "disagree": 0}, "mean_difference": 0.715, "mean_absolute_difference_as_percent_of_the_mean_size": 9.2, "mean_absolute_difference_in_changes_between_members_as_percent_of_their_mean_size": 4.8}}}, {"quantity": "the peak of the rigid traction, in GPa", "methods_and_checks": ["The work of separation is the energy to part the crystal at a cut, per unit area, and so is the sum of the two new faces' energies. The rigid one moves the two sides apart with no atom relaxed, and the traction is its slope with the opening. r²SCAN relaxed a member in VASP 6.6.1 (a patched build), and any other functional is a single point on its structures, strained to its own lattice but for HSE06 and r²SCAN+rVV10. The main method missed its check against published measurements, most of them taken from abstracts or at second hand: Griffith's toughness was off by 64% (1.3 MPa√m) at the median of 12 measured planes of metallic crystals, and too low in 9, as plastic flow adds to the real one, and the order was right in 60% of the pairs whose measurements differ by over 30%. The plane of lowest toughness was one that is seen to cleave most readily in 36 of 47 crystals."], "members": [{"member": "MoC", "r2SCAN": 61.0, "PBEsol": 63.4, "RPBE": 55.5, "r2SCAN+rVV10": 62.9}, {"member": "MoP", "note": "From either of two starts, a single point for PBEsol's value kept under half the moments of the state that it repeats, so it may be another magnetic state's. From either of two starts, a single point for RPBE's value kept under half the moments of the state that it repeats, so it may be another magnetic state's. r²SCAN gave the host's atoms at the faces moments of up to 1.15 μB, though the crystal isn't a magnet. It tends to overstate metals' magnetism. The wider slab's relaxation reaches its held middle, whose bonds changed by up to 1.2% and whose forces reach 0.5 eV/Å. So a thicker slab may give a lower work.", "r2SCAN": 40.7, "PBEsol": 42.3, "RPBE": 36.7, "r2SCAN+rVV10": 42.2}, {"member": "TaN", "note": "r²SCAN gave the host's atoms at the faces moments of up to 0.66 μB, though the crystal isn't a magnet. It tends to overstate metals' magnetism.", "r2SCAN": 67.7, "PBEsol": 66.8, "RPBE": 59.1, "r2SCAN+rVV10": 69.8}, {"member": "WC", "note": "From either of two starts, a single point for PBEsol's value kept under half the moments of the state that it repeats, so it may be another magnetic state's. r²SCAN gave the host's atoms at the faces moments of up to 0.15 μB, though the crystal isn't a magnet. It tends to overstate metals' magnetism.", "r2SCAN": 70.8, "PBEsol": 71.7, "RPBE": 64.2, "r2SCAN+rVV10": 72.8}], "agreement": {"margin": 0.3, "all methods": {"on_each_member's_sign": {"agree": 4, "disagree": 0}, "on_each_pair's_order": {"agree": 6, "disagree": 0}}, "PBEsol against r2SCAN": {"on_each_member's_sign": {"agree": 4, "disagree": 0}, "on_each_pair's_order": {"agree": 6, "disagree": 0}, "mean_difference": 1.0, "mean_absolute_difference_as_percent_of_the_mean_size": 2.4, "mean_absolute_difference_in_changes_between_members_as_percent_of_their_mean_size": 10.9}, "RPBE against r2SCAN": {"on_each_member's_sign": {"agree": 4, "disagree": 0}, "on_each_pair's_order": {"agree": 6, "disagree": 0}, "mean_difference": -6.17, "mean_absolute_difference_as_percent_of_the_mean_size": 10.3, "mean_absolute_difference_in_changes_between_members_as_percent_of_their_mean_size": 15.4}, "r2SCAN+rVV10 against r2SCAN": {"on_each_member's_sign": {"agree": 4, "disagree": 0}, "on_each_pair's_order": {"agree": 6, "disagree": 0}, "mean_difference": 1.87, "mean_absolute_difference_as_percent_of_the_mean_size": 3.1, "mean_absolute_difference_in_changes_between_members_as_percent_of_their_mean_size": 2.0}}}, {"quantity": "Griffith's toughness at its least, in MPa√m", "methods_and_checks": ["The work of separation is the energy to part the crystal at a cut, per unit area, and so is the sum of the two new faces' energies. The rigid one moves the two sides apart with no atom relaxed, and the traction is its slope with the opening. r²SCAN relaxed a member in VASP 6.6.1 (a patched build), and any other functional is a single point on its structures, strained to its own lattice but for HSE06 and r²SCAN+rVV10. The main method missed its check against published measurements, most of them taken from abstracts or at second hand: Griffith's toughness was off by 64% (1.3 MPa√m) at the median of 12 measured planes of metallic crystals, and too low in 9, as plastic flow adds to the real one, and the order was right in 60% of the pairs whose measurements differ by over 30%. The plane of lowest toughness was one that is seen to cleave most readily in 36 of 47 crystals."], "members": [{"member": "MoC", "r2SCAN": 2.03}, {"member": "MoP", "note": "From either of two starts, a single point for PBEsol's value kept under half the moments of the state that it repeats, so it may be another magnetic state's. From either of two starts, a single point for RPBE's value kept under half the moments of the state that it repeats, so it may be another magnetic state's. r²SCAN gave the host's atoms at the faces moments of up to 1.15 μB, though the crystal isn't a magnet. It tends to overstate metals' magnetism. The wider slab's relaxation reaches its held middle, whose bonds changed by up to 1.2% and whose forces reach 0.5 eV/Å. So a thicker slab may give a lower work.", "r2SCAN": 1.25}, {"member": "TaN", "note": "r²SCAN gave the host's atoms at the faces moments of up to 0.66 μB, though the crystal isn't a magnet. It tends to overstate metals' magnetism.", "r2SCAN": 1.96}, {"member": "WC", "note": "From either of two starts, a single point for PBEsol's value kept under half the moments of the state that it repeats, so it may be another magnetic state's. r²SCAN gave the host's atoms at the faces moments of up to 0.15 μB, though the crystal isn't a magnet. It tends to overstate metals' magnetism.", "r2SCAN": 2.3}]}]}